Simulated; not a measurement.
{"formula": "Cu3Au", "space_group": "Pm-3m", "property": "relaxed structure and ground state", "method": {"name": "OFR2", "program": "VASP 6.6.1", "in_general": "The crystal is relaxed with density functional theory in VASP, a plane-wave PAW code, using OFR2, a meta-GGA functional that takes the density's Laplacian in place of the orbitals' kinetic energy, with spin. DFT starts from a learned potential's guess (PET-MAD or PET-OMat) where that lies near the starting structure, and from the starting structure too where the guess goes far. A few collinear magnetic orders are tried wherever a moment survives, and the relaxation keeps the starting symmetry unless such an order lowers it. All this is at 0 K, for perfectly ordered crystals, without zero-point energy, spin–orbit coupling, a Hubbard U or long-range dispersion forces. VASP gives the energies, forces and stresses, and our own optimiser moves the atoms and the cell, with the stress corrected for the finite cutoff. In our tests 14 of 17 magnets with up to four atoms gave a result, for 4 to 38 core-hours each, and most larger ones hadn't after three hours on 16 CPUs. Its stress missed its energy's slope by enough to move the volumes of elemental H, Mn and Fe by 4 to 5%, and its forces on Zr were noisy by up to 0.08 eV/Å. Two elements that it doesn't take here converged in it to energies that seem too low by over 0.1 eV per atom, and a compound could do the same.", "caveats": ["In our tests this functional took one or more elements, which it isn't run on, to energies that seem too low by over 0.1 eV per atom. A compound could do the same.", "It also exists as a random alloy. This is the ordered form, which has the same cubic axes."]}, "structure": {"cell": {"a": 3.715}, "sites": [["Cu", "3c", 0, 0.5, 0.5], ["Au", "1a", 0, 0, 0]], "relaxed_in": "OFR2", "starting_structure": "a measured one from the Crystallography Open Database", "before_relaxation": {"space_group": "Pm-3m", "cell": {"a": 3.74}, "sites": [["Cu", "3c", 0, 0.5, 0.5], ["Au", "1a", 0, 0, 0]]}}, "values": {"volume_Å3_per_atom": 12.81, "density_g_per_cm3": 12.56, "formation_energy_eV_per_atom": -0.04, "band_gap_eV": 0.0, "magnetic_order": "none"}, "measured": ["Measured at an unlisted temperature: a = 3.740 Å (Crystal Structures, page 89, 1973; COD 9013496). The relaxed volume is 2.0% smaller."], "notes_on_the_results": {"notes": ["Relaxed Cu₃Au: space group Pm-3m, 4 atoms in the primitive cell, 12.81 Å³ per atom, 12.56 g/cm³", "Neighbours: Cu has 8 Cu at 2.63 Å and 4 Au at 2.63 Å [cuboctahedron]. Au has 12 Cu at 2.63 Å [cuboctahedron]. The shortest Au–Au distance is 3.71 Å.", "Formation energy: −0.040 eV per atom, from fcc Cu (space group Fm-3m) and fcc Au (space group Fm-3m).", "Magnetism: no moments. No lower state came from starting with parallel spins.", "Band gap (OFR2): none, so it is a metal. The density of states at the Fermi level, averaged over about 0.1 eV, is 0.27 per eV per atom."]}, "run_times": {"this_calculation": ["VASP, OFR2 single point, 3 runs (4 atoms, light settings): from 49 s (5×5×5 k-mesh, spin-polarised) to 73 s (500 k-points, spin-polarised) on 4 vCPUs (AMD EPYC), summing to 2.9 min.", "The learned potential PET-OMat, finite-difference Hessian to precondition DFT's relaxation, 2 runs (4 atoms): 10 to 13 s each on 4 vCPUs.", "VASP, OFR2 relaxation (4 atoms, 500 k-points, 3 steps): 2.3 min on 4 vCPUs (AMD EPYC).", "VASP, OFR2 relaxation (4 atoms, 2,000 k-points, 3 steps): 1.9 min on 16 vCPUs (AMD EPYC).", "VASP, OFR2 single point with band energies (4 atoms, 864 k-points, bands at 85 k-points): 53 s on 4 vCPUs (Intel Xeon).", "Together these used 56 vCPU-minutes."]}}